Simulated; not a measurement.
{"formula": "Cs3HSe2O8", "space_group": "C2/m", "property": "orbital make-up of the electronic states", "method": {"name": "r²SCAN, with Löwdin's projections of the states", "program": "our DFT code", "known_error": "In our tests on 61 crystals, our DFT code and VASP agreed within 0.05 eV on a centre and 1 point on a share nine times in ten, but another choice of orbitals often changes a share by 10 to 60% of itself, and typically moves a centre by 0.1 eV, or by 0.3 for an early metal's d and 0.7 for a metal's p."}, "notes": ["Our DFT code projects the states on free atoms' orbitals, made orthogonal by Löwdin's method, and our own script averages over energy, so counts and shares are approximate.", "A shell's centre is the mean energy of the middle 80% of its filled states, over all its element's atoms, and its marks are the means around their 10% and 90% points. Its count includes its share of the bonds, so a formally empty shell has one too.", "What a shell has below the lowest energy that is counted, as in the 2s bands of N, O and F, is left out, so its count can be short.", "Energies are from the valence-band top, and states are counted down to −12 eV, or −17 for Cs 5p. A shell may have gaps between its marks, so its centre is a mean and needn't be a level. Weight in a distant band can pull a mark far out, and the centre too.", "The shares of the highest filled and the lowest empty state are means over any states that are degenerate with them. Those within 0.3 eV can differ, since a flatter band nearby can outweigh that state.", "The empty d shell of Cs isn't projected on, so the other atoms' shares take in part of that weight.", "These states are calculated without spin–orbit coupling, which would split Cs 5p and Se 4p.", "The remaining notes are on the crystal's structure and ground state.", "The gap in r²SCAN is typically 20 to 30% too narrow, by our tests."], "caution": "Some of these results are doubtful; see the notes after them.", "values": {"filled_shells": {"Cs 5p": {"electrons_per_atom": 6.0, "centre_eV": -5.55, "lower_mark_eV": -6.1, "upper_mark_eV": -4.6}, "H 1s": {"electrons_per_atom": 0.4, "centre_eV": -6.88, "lower_mark_eV": -9.4, "upper_mark_eV": -3.4}, "Se 4p": {"electrons_per_atom": 1.4, "centre_eV": -4.74, "lower_mark_eV": -6.2, "upper_mark_eV": -3.3}, "O 2p": {"electrons_per_atom": 4.9, "centre_eV": -1.72, "lower_mark_eV": -5.6, "upper_mark_eV": -0.1}}, "shares_within_0.3_eV_of_the_valence_band_top_percent": {"O 2p": 98, "the rest": 2}, "shares_within_0.3_eV_of_the_conduction_band_bottom_percent": {"O 2p": 30, "H 1s": 1, "the rest": 69}, "shares_of_the_highest_filled_state_percent": {"O 2p": 97, "the rest": 3}, "shares_of_the_lowest_empty_state_percent": {"O 2p": 27, "H 1s": 1, "the rest": 72}}, "structure": {"cell": {"a": 10.932, "b": 6.382, "c": 8.458, "beta": 112.09}, "sites": [["Cs", "2a", 0, 0, 0], ["Cs", "4i", 0.1973, 0, 0.609], ["H", "2b", 0, 0.5, 0], ["Se", "4i", 0.4301, 0, 0.2358], ["O", "4i", 0.2893, 0, 0.2608], ["O", "4i", 0.3961, 0, 0.0214], ["O", "8j", 0.0165, 0.2875, 0.3112]], "relaxed_in": "r²SCAN", "starting_structure": "a calculated one from the Materials Project"}, "ground_state": {"method": "r²SCAN", "program": "our DFT code", "energy_above_hull_meV_per_atom": 0, "magnetic_order": "none"}, "notes_on_the_results": {"notes": ["The highest energy at which Cs 5p holds most of the states is −5.21 eV, and the next band begins 0.15 eV above that.", "The rest of the states lies in shells that aren't named, such as most elements' outer s, or in no orbital, as between the atoms. At the conduction-band bottom it is so large that the named shells are a poor description. Most metals' empty p shells aren't projected on, so their neighbours' counts and shares take in part of that weight."]}, "run_times": {"this_property": ["Our DFT code, r²SCAN single point with density of states (14 atoms, 100 k-points, 847-point k-mesh for the density of states): 24 s on 16 vCPUs (AMD EPYC)."]}}